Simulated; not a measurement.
{"series": "A free film of antipolar orthorhombic (Pbca) Hf0.5Zr0.5O2 with (210) faces, at its crystal's own lattice, bare", "what_changes": "the thickness", "about": "These values are gathered from the members' own records, and the series may have further members that aren't given here. A pair of members is compared in the methods that have both. The methods disagree on it if two put it in opposite orders, each by more than any stated margin, and it's otherwise too close to tell if one is within that margin. Signs are counted likewise. A percentage is null where the mean size is within the margin. Agreement between methods doesn't show that they're right.", "quantities": [{"quantity": "the mean surface energy of its two faces, in J/m²", "methods_and_checks": ["Single points, in VASP unless another code is named, on r²SCAN+rVV10 structures that the learned potential PET-MAD searched, at 0 K with static nuclei. One-shot HSE06 is HSE06's energy and levels on r²SCAN+rVV10's orbitals, without self-consistency. r²SCAN+rVV10's bare surface energies, as means over Wulff shapes, against 17 measured on oxides, nearly all by calorimetry on powders: 28% off on average (our mark is 25%), and 7 are too large in size; the changes between them are 79% off (mark 50%), and 37 of 49 go the right way. This missed our marks. The measurements disagree too: monoclinic ZrO2 has 3.45 J/m² by its heat of solution (Radha et al., 2009), and 1.93 by that of adsorbing water (Drazin and Castro, 2015). r²SCAN+rVV10's shifts of the outer atoms, against 18 from diffraction on TiO2, Al2O3, MgO and ZnO: 64% off on average (our mark is 40%), and 12 are too large in size; 16 of 18 have the right sign. This missed our marks. A search with twice the effort, from another seed, found a lower form, by over 0.02 J/m², in 0 of 40 bare films that keep their phase. The largest gain was 0.00 J/m², or 0% of their mean surface energy. The records give the forms so found, but a film with no such start may have missed as much."], "members": [{"member": "3 layers", "note": "A film that we count as having left this phase is 0.12 J/m² lower in r²SCAN+rVV10. Any faces with which it leaves its phase are passed over, so its faces needn't be those that it has at other thicknesses. It was cut through a plane of cations, which left at least one face grooved or stepped, with its outer plane only partly filled. Its layers here are equal groups of cations in order of their heights as cut, and one may span two planes. It's so thin that our marks say little about its phase.", "r²SCAN+rVV10": 1.857, "r²SCAN": 1.621, "PBEsol": 1.494, "LDA": 1.717, "one-shot HSE06": 1.481, "HSE06": 1.477}, {"member": "5 layers", "note": "A film that we count as having left this phase is 0.09 J/m² lower in r²SCAN+rVV10. Its cut leaves two unlike faces.", "r²SCAN+rVV10": 2.049, "r²SCAN": 1.8, "PBEsol": 1.69, "LDA": 1.919, "one-shot HSE06": 1.669}, {"member": "7 layers", "note": "Its cut leaves two unlike faces.", "r²SCAN+rVV10": 2.032, "r²SCAN": 1.781, "PBEsol": 1.67, "LDA": 1.897, "one-shot HSE06": 1.649}, {"member": "8 layers", "r²SCAN+rVV10": 1.964, "r²SCAN": 1.717, "PBEsol": 1.582, "LDA": 1.778, "one-shot HSE06": 1.577}, {"member": "12 layers", "r²SCAN+rVV10": 1.967, "r²SCAN": 1.719, "PBEsol": 1.584, "LDA": 1.781, "one-shot HSE06": 1.577}], "agreement": {"margin": 0.02, "all methods": {"on_each_member's_sign": {"agree": 5, "disagree": 0}, "on_each_pair's_order": {"agree": 8, "disagree": 0, "too_close_to_tell": 2}}, "r²SCAN against r²SCAN+rVV10": {"on_each_member's_sign": {"agree": 5, "disagree": 0}, "on_each_pair's_order": {"agree": 8, "disagree": 0, "too_close_to_tell": 2}, "mean_difference": -0.246, "mean_absolute_difference_as_percent_of_the_mean_size": 12.5, "mean_absolute_difference_in_changes_between_members_as_percent_of_their_mean_size": 7.1}, "PBEsol against r²SCAN+rVV10": {"on_each_member's_sign": {"agree": 5, "disagree": 0}, "on_each_pair's_order": {"agree": 8, "disagree": 0, "too_close_to_tell": 2}, "mean_difference": -0.37, "mean_absolute_difference_as_percent_of_the_mean_size": 18.7, "mean_absolute_difference_in_changes_between_members_as_percent_of_their_mean_size": 15.0}, "LDA against r²SCAN+rVV10": {"on_each_member's_sign": {"agree": 5, "disagree": 0}, "on_each_pair's_order": {"agree": 8, "disagree": 0, "too_close_to_tell": 2}, "mean_difference": -0.155, "mean_absolute_difference_as_percent_of_the_mean_size": 7.9, "mean_absolute_difference_in_changes_between_members_as_percent_of_their_mean_size": 36.1}, "one-shot HSE06 against r²SCAN+rVV10": {"on_each_member's_sign": {"agree": 5, "disagree": 0}, "on_each_pair's_order": {"agree": 8, "disagree": 0, "too_close_to_tell": 2}, "mean_difference": -0.383, "mean_absolute_difference_as_percent_of_the_mean_size": 19.4, "mean_absolute_difference_in_changes_between_members_as_percent_of_their_mean_size": 7.7}}}, {"quantity": "the film's energy over the compound's usual crystal, in meV per cation", "methods_and_checks": ["Single points, in VASP unless another code is named, on r²SCAN+rVV10 structures that the learned potential PET-MAD searched, at 0 K with static nuclei. One-shot HSE06 is HSE06's energy and levels on r²SCAN+rVV10's orbitals, without self-consistency. r²SCAN+rVV10's bare surface energies, as means over Wulff shapes, against 17 measured on oxides, nearly all by calorimetry on powders: 28% off on average (our mark is 25%), and 7 are too large in size; the changes between them are 79% off (mark 50%), and 37 of 49 go the right way. This missed our marks. The measurements disagree too: monoclinic ZrO2 has 3.45 J/m² by its heat of solution (Radha et al., 2009), and 1.93 by that of adsorbing water (Drazin and Castro, 2015). r²SCAN+rVV10's shifts of the outer atoms, against 18 from diffraction on TiO2, Al2O3, MgO and ZnO: 64% off on average (our mark is 40%), and 12 are too large in size; 16 of 18 have the right sign. This missed our marks. A search with twice the effort, from another seed, found a lower form, by over 0.02 J/m², in 0 of 40 bare films that keep their phase. The largest gain was 0.00 J/m², or 0% of their mean surface energy. The records give the forms so found, but a film with no such start may have missed as much."], "members": [{"member": "3 layers", "note": "A film that we count as having left this phase is 0.12 J/m² lower in r²SCAN+rVV10. Any faces with which it leaves its phase are passed over, so its faces needn't be those that it has at other thicknesses. It was cut through a plane of cations, which left at least one face grooved or stepped, with its outer plane only partly filled. Its layers here are equal groups of cations in order of their heights as cut, and one may span two planes. It's so thin that our marks say little about its phase.", "r²SCAN+rVV10": 1440.2, "r²SCAN": 1279.5, "PBEsol": 1182.1, "LDA": 1338.1, "one-shot HSE06": 1186.1, "HSE06": 1183.9}, {"member": "5 layers", "note": "A film that we count as having left this phase is 0.09 J/m² lower in r²SCAN+rVV10. Its cut leaves two unlike faces.", "r²SCAN+rVV10": 960.8, "r²SCAN": 866.0, "PBEsol": 815.5, "LDA": 906.8, "one-shot HSE06": 819.7}, {"member": "7 layers", "note": "Its cut leaves two unlike faces.", "r²SCAN+rVV10": 687.2, "r²SCAN": 624.0, "PBEsol": 587.7, "LDA": 648.1, "one-shot HSE06": 594.9}, {"member": "8 layers", "r²SCAN+rVV10": 584.5, "r²SCAN": 533.1, "PBEsol": 494.2, "LDA": 536.5, "one-shot HSE06": 506.8}, {"member": "12 layers", "r²SCAN+rVV10": 397.5, "r²SCAN": 369.4, "PBEsol": 343.5, "LDA": 367.2, "one-shot HSE06": 356.2}], "agreement": {"margin": 3.0, "all methods": {"on_each_member's_sign": {"agree": 5, "disagree": 0}, "on_each_pair's_order": {"agree": 10, "disagree": 0}}, "r²SCAN against r²SCAN+rVV10": {"on_each_member's_sign": {"agree": 5, "disagree": 0}, "on_each_pair's_order": {"agree": 10, "disagree": 0}, "mean_difference": -79.6, "mean_absolute_difference_as_percent_of_the_mean_size": 9.8, "mean_absolute_difference_in_changes_between_members_as_percent_of_their_mean_size": 12.5}, "PBEsol against r²SCAN+rVV10": {"on_each_member's_sign": {"agree": 5, "disagree": 0}, "on_each_pair's_order": {"agree": 10, "disagree": 0}, "mean_difference": -129.0, "mean_absolute_difference_as_percent_of_the_mean_size": 15.9, "mean_absolute_difference_in_changes_between_members_as_percent_of_their_mean_size": 18.8}, "LDA against r²SCAN+rVV10": {"on_each_member's_sign": {"agree": 5, "disagree": 0}, "on_each_pair's_order": {"agree": 10, "disagree": 0}, "mean_difference": -54.7, "mean_absolute_difference_as_percent_of_the_mean_size": 6.7, "mean_absolute_difference_in_changes_between_members_as_percent_of_their_mean_size": 6.4}, "one-shot HSE06 against r²SCAN+rVV10": {"on_each_member's_sign": {"agree": 5, "disagree": 0}, "on_each_pair's_order": {"agree": 10, "disagree": 0}, "mean_difference": -121.0, "mean_absolute_difference_as_percent_of_the_mean_size": 14.9, "mean_absolute_difference_in_changes_between_members_as_percent_of_their_mean_size": 19.9}}}, {"quantity": "the film's gap, in eV", "methods_and_checks": ["Single points, in VASP unless another code is named, on r²SCAN+rVV10 structures that the learned potential PET-MAD searched, at 0 K with static nuclei. One-shot HSE06 is HSE06's energy and levels on r²SCAN+rVV10's orbitals, without self-consistency. The crystals' ionisation energies in HSE06, one-shot or self-consistent, against 9 from photoemission on oxides and GaN: 7% off on average (our mark is 10%), and 3 are too large in size; the changes between them are 71% off (mark 50%), and 24 of 27 go the right way. This missed our marks. A search with twice the effort, from another seed, found a lower form, by over 0.02 J/m², in 0 of 40 bare films that keep their phase. The largest gain was 0.00 J/m², or 0% of their mean surface energy. The records give the forms so found, but a film with no such start may have missed as much. One-shot gaps are wider than self-consistent ones by 10% in TiO2, 32% in CeO2, and within 5% of them in our other compounds that had both."], "members": [{"member": "3 layers", "note": "A film that we count as having left this phase is 0.12 J/m² lower in r²SCAN+rVV10. Any faces with which it leaves its phase are passed over, so its faces needn't be those that it has at other thicknesses. It was cut through a plane of cations, which left at least one face grooved or stepped, with its outer plane only partly filled. Its layers here are equal groups of cations in order of their heights as cut, and one may span two planes. It's so thin that our marks say little about its phase.", "r²SCAN+rVV10": 3.86, "one-shot HSE06": 5.07, "HSE06": 4.98}, {"member": "5 layers", "note": "A film that we count as having left this phase is 0.09 J/m² lower in r²SCAN+rVV10. Its cut leaves two unlike faces.", "r²SCAN+rVV10": 3.59, "one-shot HSE06": 4.83}, {"member": "7 layers", "note": "Its cut leaves two unlike faces.", "r²SCAN+rVV10": 3.55, "one-shot HSE06": 4.8}, {"member": "8 layers", "r²SCAN+rVV10": 3.97, "one-shot HSE06": 5.19}, {"member": "12 layers", "r²SCAN+rVV10": 3.89, "one-shot HSE06": 5.11}], "agreement": {"margin": 0.05, "all methods": {"on_each_member's_sign": {"agree": 5, "disagree": 0}, "on_each_pair's_order": {"agree": 8, "disagree": 0, "too_close_to_tell": 2}}, "one-shot HSE06 against r²SCAN+rVV10": {"on_each_member's_sign": {"agree": 5, "disagree": 0}, "on_each_pair's_order": {"agree": 8, "disagree": 0, "too_close_to_tell": 2}, "mean_difference": 1.23, "mean_absolute_difference_as_percent_of_the_mean_size": 32.6, "mean_absolute_difference_in_changes_between_members_as_percent_of_their_mean_size": 8.8}}}, {"quantity": "the crystal's ionisation energy through the film's faces, as their mean, in eV", "methods_and_checks": ["Single points, in VASP unless another code is named, on r²SCAN+rVV10 structures that the learned potential PET-MAD searched, at 0 K with static nuclei. One-shot HSE06 is HSE06's energy and levels on r²SCAN+rVV10's orbitals, without self-consistency. The crystals' ionisation energies in HSE06, one-shot or self-consistent, against 9 from photoemission on oxides and GaN: 7% off on average (our mark is 10%), and 3 are too large in size; the changes between them are 71% off (mark 50%), and 24 of 27 go the right way. This missed our marks. A search with twice the effort, from another seed, found a lower form, by over 0.02 J/m², in 0 of 40 bare films that keep their phase. The largest gain was 0.00 J/m², or 0% of their mean surface energy. The records give the forms so found, but a film with no such start may have missed as much. One-shot gaps are wider than self-consistent ones by 10% in TiO2, 32% in CeO2, and within 5% of them in our other compounds that had both."], "members": [{"member": "3 layers", "note": "A film that we count as having left this phase is 0.12 J/m² lower in r²SCAN+rVV10. Any faces with which it leaves its phase are passed over, so its faces needn't be those that it has at other thicknesses. It was cut through a plane of cations, which left at least one face grooved or stepped, with its outer plane only partly filled. Its layers here are equal groups of cations in order of their heights as cut, and one may span two planes. It's so thin that our marks say little about its phase.", "r²SCAN+rVV10": 6.8, "one-shot HSE06": 7.56, "HSE06": 7.53}, {"member": "5 layers", "note": "A film that we count as having left this phase is 0.09 J/m² lower in r²SCAN+rVV10. Its cut leaves two unlike faces.", "r²SCAN+rVV10": 6.39, "one-shot HSE06": 7.15}, {"member": "7 layers", "note": "Its cut leaves two unlike faces.", "r²SCAN+rVV10": 6.39, "one-shot HSE06": 7.15}, {"member": "8 layers", "r²SCAN+rVV10": 6.32, "one-shot HSE06": 7.07}, {"member": "12 layers", "r²SCAN+rVV10": 6.33, "one-shot HSE06": 7.08}], "agreement": {"margin": 0.05, "all methods": {"on_each_member's_sign": {"agree": 5, "disagree": 0}, "on_each_pair's_order": {"agree": 8, "disagree": 0, "too_close_to_tell": 2}}, "one-shot HSE06 against r²SCAN+rVV10": {"on_each_member's_sign": {"agree": 5, "disagree": 0}, "on_each_pair's_order": {"agree": 8, "disagree": 0, "too_close_to_tell": 2}, "mean_difference": 0.756, "mean_absolute_difference_as_percent_of_the_mean_size": 11.7, "mean_absolute_difference_in_changes_between_members_as_percent_of_their_mean_size": 2.9}}}, {"quantity": "the mean surface stress, in N/m", "methods_and_checks": ["Single points, in VASP unless another code is named, on r²SCAN+rVV10 structures that the learned potential PET-MAD searched, at 0 K with static nuclei. One-shot HSE06 is HSE06's energy and levels on r²SCAN+rVV10's orbitals, without self-consistency. It hasn't been checked against measurements. A search with twice the effort, from another seed, found a lower form, by over 0.02 J/m², in 0 of 40 bare films that keep their phase. The largest gain was 0.00 J/m², or 0% of their mean surface energy. The records give the forms so found, but a film with no such start may have missed as much."], "members": [{"member": "3 layers", "note": "A film that we count as having left this phase is 0.12 J/m² lower in r²SCAN+rVV10. Any faces with which it leaves its phase are passed over, so its faces needn't be those that it has at other thicknesses. It was cut through a plane of cations, which left at least one face grooved or stepped, with its outer plane only partly filled. Its layers here are equal groups of cations in order of their heights as cut, and one may span two planes. It's so thin that our marks say little about its phase.", "r²SCAN+rVV10": 0.22}, {"member": "5 layers", "note": "A film that we count as having left this phase is 0.09 J/m² lower in r²SCAN+rVV10. Its cut leaves two unlike faces.", "r²SCAN+rVV10": 0.88}, {"member": "7 layers", "note": "Its cut leaves two unlike faces.", "r²SCAN+rVV10": 0.81}, {"member": "8 layers", "r²SCAN+rVV10": -1.05}, {"member": "12 layers", "r²SCAN+rVV10": -0.99}]}]}